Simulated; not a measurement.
{"formula": "La2N2Se", "space_group": "C2/c", "property": "refractive index and optical absorption", "method": {"name": "r²SCAN by independent particles, moved to HSE06's gap, without excitons, local fields, phonons or spin–orbit coupling", "program": "dft", "known_error": "In our tests on 54 crystals with direct gaps over 1.2 eV, it missed the refractive index measured below the gap by 3% on average, while Abbe numbers were about a quarter too high, and absorption near the edge was often only half the measured."}, "notes": ["Local fields, which are strong in a molecule or a molecular ion, would lower the index most along its bonds, and can halve the birefringence. r²SCAN misplaces the f levels of La, so the transitions from or to them are unreliable.", "The onsets share the error of HSE06's gap. In our tests on 150 semiconductors to which it gave 1 to 4 eV, HSE06 missed the measured gap by 0.3 eV on average, and was up to about 1 eV too narrow in ionic ones.", "Coordinates of k are in the reciprocal axes of the conventional cell."], "caution": "Some of these results are doubtful; see the notes after them.", "structure": {"cell": {"a": 14.236, "b": 4.257, "c": 6.76, "beta": 100.94}, "sites": [["La", "8f", 0.1474, 0.2162, 0.148], ["N", "8f", 0.2226, 0.3677, 0.5305], ["Se", "4e", 0, 0.7237, 0.25]], "relaxed_in": "r²SCAN", "starting_structure": "a calculated one from the Alexandria database"}, "values": {"refractive_index_at_long_wavelengths": 2.84, "electronic_permittivity": 8.08, "refractive_index_at_589_nm": 3.17, "refractive_index_at_589_nm_by_polarisation": {"nearly perpendicular to the bc plane": 3.02, "along b": 3.24, "at 9° from c": 3.24}, "birefringence_at_long_wavelengths": 0.151, "birefringence_at_589_nm": 0.226, "abbe_number": null, "onset_of_direct_absorption_at_1_per_μm_eV": 1.54, "onset_above_band_gap_eV": 0.27, "onset_of_direct_absorption_at_10_per_μm_eV": 2.81, "direct_absorption_at_589_nm_per_μm": 1.3, "efficiency_of_an_ideal_solar_cell_0.5_μm_thick_by_direct_absorption_percent": 22.7}, "ground_state": {"method": "r²SCAN", "program": "dft", "energy_above_hull_meV_per_atom": 0, "magnetic_order": "none"}, "notes_on_the_results": {"notes": ["Every transition is moved up by 0.40 eV, which makes the least direct gap 1.39 eV, as in HSE06. The band gap in HSE06 is 1.28 eV, and without phonons nothing is absorbed between the two.", "The transition across r²SCAN's least direct gap, at a point near k = (1, 0.44, 0), is weak: its Kane energy 2|p|²/m is 0.05 eV, as a mean over polarisations. The first transition at that point whose mean Kane energy is 1 eV or more lies 1.44 eV higher.", "Some polarisation reaches 1 per μm at 1.48 eV, and at 2.24 eV all of them do, a spread of 0.76 eV. The first polarisation lies at 29° from c and the last perpendicular to the bc plane, 60° apart. In between, the strongest absorption falls back to 1.7 per μm, at 2.12 eV.", "Up to 8 eV, the mean ε₂, smoothed, has peaks of 0.66 at 1.7 eV, 11 at 3.1 eV, 11 at 3.6 eV and 7.9 at 6.0 eV.", "Light of 589 nm lies above the direct gap, so the index there is the real part of a complex one, which we haven't tested and which can change fast with the wavelength. The mean index rises by 0.4524 from 656 to 486 nm, for an Abbe number of 4.8, which doesn't count, since the crystal absorbs at or near those wavelengths.", "Sunlight (AM1.5G) offers 36.5 mA/cm² above the band gap of 1.28 eV, of which a film 500 nm thick on a mirror, with no reflection at its front, absorbs 25.4 by direct transitions. With only the radiative loss of a perfect absorber with that gap, a film's efficiency would be 22.7%.", "The remaining notes are on the crystal's structure and ground state.", "At its size, the gap in r²SCAN is typically 20 to 40% too narrow, by our tests, and can be under half the real one."]}, "run_times": {"this_property": ["HSE06 single point with band energies (10 atoms, 80 k-points, bands at 4 k-points): 31 s on 16 vCPUs (AMD EPYC).", "r²SCAN single point with independent-particle optics, 2 runs (10 atoms, 160 k-points): 22 s (1 k-point for the optics, 63 empty bands) and 7.9 min (88 empty bands) on 4 vCPUs (AMD EPYC).", "Together these used 41 vCPU-minutes."]}}